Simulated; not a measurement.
{"formula": "VMn2Zn", "space_group": "P4/mmm", "property": "magnetic ground state among collinear orders", "method": {"name": "r²SCAN", "program": "dft", "known_error": "On metals of V to Ni other than oxides and halides in our tests, it told rightly whether a magnet has a net moment or is an antiferromagnet in 82 of 96, made strong magnets' net moments 14% too large on average, and gave moments to 13 of 22 that have no magnetic order. Its competing phases and elements may have used any of our builds. Put on one zero, their energies agreed within 0.13 meV per atom in nine of ten, but about one magnetic run in fifty ended in another state."}, "notes": ["The moments are spins alone, and a site's is that within a sphere whose radius is about 0.4 of its atom's shortest bond.", "Plain r²SCAN's moments in the antiferromagnetic metals that we tested were about right where the measured ones are large, but 1 to 2 μB too high where those are about 2 μB or less. Plain r²SCAN also gives moments, small or large, to many metals that have no magnetic order.", "r²SCAN's large moments on Mn made several metals' volumes over 5% too large in our tests."], "caution": "Some of these results are doubtful; see the notes after them.", "values": {"magnetic_order": "antiferromagnetic", "kind_of_order_is_decided_in_this_method": true, "net_moment_μB_per_formula_unit": 0.0, "site_moments_μB": {"V": [2.01, -2.01], "Mn": [3.58, -3.58]}, "list_of_orders": [{"order": "the ground state's order (spins opposed in all of the Mn–V pairs at 2.61 Å, none of the Mn–Mn pairs at 2.85 Å, all at 2.99 Å and none at 3.09 Å)", "energy_meV_per_magnetic_atom": -74}, {"order": "Mn opposed to V (spins opposed in all of the Mn–V pairs at 2.61 Å, none of the Mn–Mn pairs at 2.85 Å, none at 2.99 Å and none at 3.09 Å)", "energy_meV_per_magnetic_atom": 0}, {"order": "spins opposed in all of the Mn–Mn pairs at 2.85 Å, all at 2.99 Å and none at 3.09 Å (no moment on V)", "energy_meV_per_magnetic_atom": 245}]}, "structure": {"cell": {"a": 3.136, "c": 5.72}, "sites": [["V", "1a", 0, 0, 0], ["Mn", "2h", 0.5, 0.5, 0.2457], ["Zn", "1b", 0, 0, 0.5]], "relaxed_in": "r²SCAN", "starting_structure": "a calculated one from the Alexandria database"}, "ground_state": {"method": "r²SCAN", "program": "dft", "energy_above_hull_meV_per_atom": 0}, "notes_on_the_results": {"notes": ["By their coarse meshes of k-points, the list's energies can be several meV off.", "Spins are opposed in all of the Mn–V pairs at 2.63 Å and in none of the Mn–Mn pairs at 2.81 Å. The spins form alternating (001) layers, 1.4 to 2.9 Å apart.", "This is the lowest state found from 14 collinear starts. The list's distances and energies, per V or Mn atom, are from rougher runs with fewer k-points, on the structure relaxed from parallel spins. With the two compared states relaxed and with the full k-points, this state lies 81 meV per V or Mn atom below the state that parallel spins led to. Some spins of a parallel start turned over by themselves, so there is no relaxed parallel state to compare with. The list leaves out further states, from +270 up."]}}